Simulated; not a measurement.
{"title": "Dissociative adsorption, on bare Cu(111): TaCl₅ dissociates at its bond to Cl", "sort": "dissociative adsorption", "process": "Steps of this sort occur in chemical vapour and atomic layer deposition. These molecules and this surface are one of many combinations that were calculated for comparison, and need not be a working process.", "equation": "TaCl₅ → TaCl₄* + Cl*", "notation": "A star marks what is bound to the surface.", "surface": "bare Cu(111)", "molecules": ["TaCl₅, tantalum pentachloride"], "series": [{"series": "on several surfaces: TaCl₅ dissociates at its bond to Cl", "what_changes": "the surface", "here": "bare Cu(111)"}, {"series": "on bare Cu(111): MCl₅ dissociates at its bond to Cl", "what_changes": "the central atom M", "here": "Ta"}, {"series": "on bare Cu(111): TaL₅ dissociates at its bond to L", "what_changes": "the ligand L", "here": "Cl"}], "method": {"slab": "The slab was cut from the bulk crystal, with 4 atomic layers. The lowest 2 are held at the bulk's places. The cell has r²SCAN+rVV10's own lattice constants. For this record DFT relaxed all but the 32 held atoms of the slab's 64 (Cu₆₄), in a periodic cell of 10.07 by 10.07 Å at 120° (0.88 nm²) that is 22.5 Å high.", "dft": "Plane-wave PAW DFT in our DFT code, with a cutoff of 510 eV (around which the plane waves fade out), a 4×4 mesh of k-points shifted from Γ by 0.5 and 0.5 of a step, Gaussian smearing of 0.2 eV and a dipole correction. Each gas is one molecule in a box, at the same cutoff. Structures were converged on r²SCAN+rVV10's own forces, to 0.03 eV/Å unless a doubt says otherwise, by our optimiser, in which a learned potential only chooses the next point. Each energy is then a single point with a search for lower electronic states, magnetic ones included. The values in rev-vdW-DF2 and RPBE are such single points on r²SCAN+rVV10's structures, and not those methods' own minima or saddles. RPBE has no dispersion term, so can put a state that dispersion binds, as it does a large adsorbed molecule, far too high.", "search": "Paths were searched with the potential PET-MAD (PET-MAD-S 1.6, learned from r²SCAN without spin), with D3(BJ) added. From 6 choices of reacting atoms it relaxed 222 poses with the bonds half made, tried to climb from 32 of them to saddles, and drove the bonds from 20 other starts, and found 43 paths, repeats included. The choices were of these sorts: over one Cu atom; with the molecule's Ta brought to a Cu atom bonded to nine Cu, and its Cl to a Cu atom bonded to nine Cu; with only the ligand brought to a Cu atom bonded to nine Cu. A second learned potential made 172 further searches for saddles and relaxed 200 poses of the adsorbed gas. 10 of the lowest paths were then tried in DFT. The record gives one that runs downhill from the gas if there is one, and otherwise the lowest, preferring those without side reactions. Each saddle has a negative curvature in DFT, and was followed down on both sides. A lower path, or another reaction altogether, may exist. Any barrier between the gas and the path's start wasn't searched for in DFT.", "zero_point_terms": "They are harmonic, from the vibrations of 8 atoms at and around the reacting bonds, with all the others held. Each is for r²SCAN+rVV10's own states, and needn't suit a method whose value is between others.", "warnings": "The optimiser's points go through the program's interface for dynamics, which can warn of a trajectory's energy whenever the search jumps to an unrelated structure. A real change of electronic state at a given structure shows against its single point, and is then listed as a doubt."}, "known_errors": ["This sort of step missed our check against measurements. Against 10 barriers from the gas to the dissociation of H₂, CH₄ and NH₃ on elemental metals, derived from experiments, r²SCAN+rVV10 was off by 0.34 eV on average (55% of their mean size), and too low in 9. Of 24 differences over 0.3 eV between those cases, r²SCAN+rVV10 had the right sign in 24, and was off by 0.26 eV (35%) on average. Most of the references are for a rigid face, where ours relaxes. That of H₂ on Ru is on the way in from the gas, where ours is a later saddle. No precursor was checked.", "In 97 random steps of this kind, searched with one potential, a second search with twice the tries found a path more than 0.1 eV lower, or one with no barrier, in 16, where barriers averaged 0.9 eV. Three slower ones hadn't ended, and neither search can find a mechanism that wasn't among its routes.", "On our structures, mostly of non-metals, VASP's single points repeated 133 of r²SCAN+rVV10's barriers to 0.008 eV on average (1% of their mean size), and 159 reaction energies to 0.012 eV (1%). A finer k-mesh moved such values by under 0.01 eV on average (under 1%), and by 0.17 eV at most.", "Energies are electronic ones, extrapolated to no smearing, with no zero-point, thermal or entropy terms and no spin–orbit coupling. They hold for this slab and coverage, and the slab's size wasn't varied for this case."], "reacting_bonds": {"site_and_mechanism": "with the molecule's Ta brought to a Cu atom bonded to nine Cu, and its Cl to a Cu atom bonded to nine Cu", "bonds_to_break": ["Ta65–Cl66"], "pairs_that_the_search_drew_together": ["Ta65–Cu60", "Cl66–Cu59"]}, "outcome": "One saddle was found on the path.", "values": [{"quantity": "barrier", "definition": "The energy of the saddle less that of the path's start.", "eV": {"r²SCAN+rVV10": 0.2, "rev-vdW-DF2": 0.23, "RPBE": 0.21}, "agreement": "The slab's 2 methods with dispersion span 0.03 eV, or 15% of r²SCAN+rVV10's value.", "zero_point_term_to_add_eV": {"r²SCAN+rVV10": -0.01}}, {"quantity": "saddle's energy from the gas", "definition": "The energy of the saddle less that of the reactants apart. It's negative where the saddle lies below the gas's level.", "eV": {"r²SCAN+rVV10": -1.41, "rev-vdW-DF2": -0.76, "RPBE": 1.12}, "agreement": "The slab's 2 methods with dispersion agree on the sign, and span 0.65 eV, or 46% of r²SCAN+rVV10's value. RPBE, without dispersion, has the opposite sign to r²SCAN+rVV10.", "zero_point_term_to_add_eV": {"r²SCAN+rVV10": -0.01}}, {"quantity": "reverse barrier", "definition": "The energy of the saddle less that of the path's end.", "eV": {"r²SCAN+rVV10": 0.42, "rev-vdW-DF2": 0.36, "RPBE": 0.31}, "agreement": "The slab's 2 methods with dispersion span 0.06 eV, or 14% of r²SCAN+rVV10's value.", "zero_point_term_to_add_eV": {"r²SCAN+rVV10": -0.01}}, {"quantity": "largest rise", "definition": "Each method's own largest rise from one state to a later one, between the reactants and the products, among the states that it calculated. In r²SCAN+rVV10 it's from the path's start to the saddle.", "eV": {"r²SCAN+rVV10": 0.2, "rev-vdW-DF2": 0.23, "RPBE": 1.12}, "agreement": "The slab's 2 methods with dispersion span 0.03 eV, or 15% of r²SCAN+rVV10's value.", "zero_point_term_to_add_eV": {"r²SCAN+rVV10": -0.01}}, {"quantity": "adsorption energy", "definition": "The energy of the path's start less that of the reactants apart. It's negative where the gas binds, before it reacts. Only places near the reacting sites were searched.", "eV": {"r²SCAN+rVV10": -1.61, "rev-vdW-DF2": -0.99, "RPBE": 0.91}, "agreement": "The slab's 2 methods with dispersion agree on the sign, and span 0.62 eV, or 39% of r²SCAN+rVV10's value. RPBE, without dispersion, has the opposite sign to r²SCAN+rVV10.", "zero_point_term_to_add_eV": {"r²SCAN+rVV10": 0.0}}, {"quantity": "reaction energy", "definition": "The energy of the path's end less that of the reactants apart. It's negative where the step releases energy. The product is the minimum in which this path ends, and may not be the lowest.", "eV": {"r²SCAN+rVV10": -1.83, "rev-vdW-DF2": -1.12, "RPBE": 0.81}, "agreement": "The slab's 2 methods with dispersion agree on the sign, and span 0.71 eV, or 39% of r²SCAN+rVV10's value. RPBE, without dispersion, has the opposite sign to r²SCAN+rVV10.", "zero_point_term_to_add_eV": {"r²SCAN+rVV10": 0.0}}, {"quantity": "reaction energy to the lowest product found", "definition": "The same equation's energy, to the lowest product of a separate search over sites and conformers, which a learned potential proposed and DFT relaxed. No path to that product was calculated. This case's series take this value. Its route or site, before it relaxed: over one Cu atom. In it Ta65 is bonded to Cl67, Cl70, Cl69, Cu59, Cl68, Cu54, Cu58 and Cu55; Cl66 is bonded to Cu57, Cu61 and Cu60.", "eV": {"r²SCAN+rVV10": -2.04, "rev-vdW-DF2": -1.3, "RPBE": 0.64}, "agreement": "The slab's 2 methods with dispersion agree on the sign, and span 0.74 eV, or 36% of r²SCAN+rVV10's value. RPBE, without dispersion, has the opposite sign to r²SCAN+rVV10."}], "rate_constants": {"about": "log₁₀ of rates in s⁻¹ over one saddle at one site, by harmonic transition-state theory. Each takes its method's energies, and r²SCAN+rVV10's quantum vibrations of the atoms that the zero-point terms cover, with those under 50 cm⁻¹ raised to that. The spread is that of the methods with dispersion. It isn't the whole error, since tunnelling, other paths, anharmonic motion and the other atoms' entropy are left out. None is given where a barrier is too low for the theory, or from a molecule that the method binds by under 3kT. They haven't been checked against measurements, and aren't rates of growth or etching.", "tables": [{"of": "From the path's start over the saddle. The molecule can desorb instead, so this doesn't rank gases by how readily they react.", "rates": [{"celsius": 100, "log10_per_second": {"r²SCAN+rVV10": 9.8, "rev-vdW-DF2": 9.4, "RPBE": null}, "spread_in_decades": 0.4}, {"celsius": 200, "log10_per_second": {"r²SCAN+rVV10": 10.3, "rev-vdW-DF2": 10.0, "RPBE": null}, "spread_in_decades": 0.3}, {"celsius": 300, "log10_per_second": {"r²SCAN+rVV10": 10.7, "rev-vdW-DF2": 10.4, "RPBE": null}, "spread_in_decades": 0.3}, {"celsius": 400, "log10_per_second": {"r²SCAN+rVV10": 11.0, "rev-vdW-DF2": 10.7, "RPBE": null}, "spread_in_decades": 0.3}]}, {"of": "Backwards from the path's end over the saddle.", "rates": [{"celsius": 100, "log10_per_second": {"r²SCAN+rVV10": 6.9, "rev-vdW-DF2": 7.6, "RPBE": 8.3}, "spread_in_decades": 0.7}, {"celsius": 200, "log10_per_second": {"r²SCAN+rVV10": 8.0, "rev-vdW-DF2": 8.6, "RPBE": 9.2}, "spread_in_decades": 0.6}, {"celsius": 300, "log10_per_second": {"r²SCAN+rVV10": 8.8, "rev-vdW-DF2": 9.3, "RPBE": 9.8}, "spread_in_decades": 0.5}, {"celsius": 400, "log10_per_second": {"r²SCAN+rVV10": 9.4, "rev-vdW-DF2": 9.8, "RPBE": 10.2}, "spread_in_decades": 0.4}]}]}, "states": {"about": "All of these are r²SCAN+rVV10's, unless a key names another method. An atom's number is its place in the cell, and a bonded neighbour is any atom within about 1.3 times the sum of the covalent radii, which at a saddle can be a mere contact. Energies count from the surface before the step, with any arriving gas far away. An imaginary wavenumber is from DFT's curvature along a direction that the optimiser's model gave, so its size is a lower limit. Where a molecule has no bound empty level, its LUMO is a state of its box. A d band's centre is taken from 10 eV below the Fermi level to 5 eV above. The dipole is the whole cell's, and is positive where its positive end is on top.", "in_order": [{"state": "the surface before the step", "is": "a minimum", "bonded_neighbours_Å": {"Cu59": "9 Cu at 2.50 to 2.52", "Cu60": "9 Cu at 2.50 to 2.52"}, "bader_charges_e": {"Cu59": -0.03, "Cu60": -0.03}, "work_function_eV": 4.93, "d_band_centres_from_the_fermi_level_eV": {"Cu59": -2.64, "Cu60": -2.64}, "dipole_e_Å": 0.0}, {"state": "the arriving gas", "is": "a molecule of TaCl₅", "lengths_Å": {"Ta65–Cl66": 2.27}, "bonded_neighbours_Å": {"Ta65": "Cl66 2.27, Cl68 2.27, Cl67 2.27, Cl70 2.32, Cl69 2.32", "Cl66": "Ta65 2.27"}, "bader_charges_e": {"Ta65": 2.56, "Cl66": -0.5}, "homo_lumo_gap_eV": {"r²SCAN+rVV10": 3.79}}, {"state": "the path's start", "is": "a minimum", "energy_eV": -1.61, "lengths_Å": {"Ta65–Cl66": 2.48, "Ta65–Cu60": 2.53, "Cl66–Cu59": 2.5}, "bonded_neighbours_Å": {"Cu59": "Cl66 2.50, 9 Cu at 2.50 to 2.57", "Cu60": "9 Cu at 2.40 to 2.57, Ta65 2.53", "Ta65": "Cl67 2.33, Cl70 2.37, Cl68 2.37, Cl66 2.48, Cl69 2.49, Cu60 2.53, Cu61 3.00, Cu57 3.00", "Cl66": "Ta65 2.48, Cu59 2.50, Cu64 2.60"}, "bader_charges_e": {"Cu59": 0.11, "Cu60": -0.27, "Ta65": 2.22, "Cl66": -0.59, "sum over the atoms from the gas": -0.6}, "work_function_eV": 5.26, "dipole_e_Å": -0.15, "other_bonds_since_the_reactants": "Cu55–Cl69, Cu56–Cl69, Cu57–Ta65, Cu57–Cl68, Cu61–Ta65, Cu61–Cl70 and Cu64–Cl66 formed"}, {"state": "the saddle", "is": "a saddle", "energy_eV": -1.41, "lengths_Å": {"Ta65–Cl66": 3.08, "Ta65–Cu60": 2.48, "Cl66–Cu59": 2.4}, "imaginary_wavenumber_per_cm": 92, "bonded_neighbours_Å": {"Cu59": "Cl66 2.40, 9 Cu at 2.49 to 2.58", "Cu60": "9 Cu at 2.43 to 2.56, Ta65 2.48", "Ta65": "Cl68 2.30, Cl67 2.31, Cl70 2.36, Cl69 2.49, Cl66 3.08, Cu60 2.48, Cu57 3.06, Cu61 3.07", "Cl66": "Cu59 2.40, Cu64 2.40, Cu63 2.54, Ta65 3.08"}, "bader_charges_e": {"Cu59": 0.13, "Cu60": -0.31, "Ta65": 2.12, "Cl66": -0.58, "sum over the atoms from the gas": -0.68}, "work_function_eV": 5.08, "dipole_e_Å": -0.06, "other_bonds_since_the_reactants": "Cu55–Cl69, Cu56–Cl69, Cu57–Ta65, Cu57–Cl68, Cu61–Ta65, Cu61–Cl70, Cu63–Cl66 and Cu64–Cl66 formed"}, {"state": "the path's end", "is": "a minimum", "energy_eV": -1.83, "lengths_Å": {"Ta65–Cl66": 4.17, "Ta65–Cu60": 2.46, "Cl66–Cu59": 2.51}, "bonded_neighbours_Å": {"Cu59": "9 Cu at 2.48 to 2.61, Cl66 2.51", "Cu60": "Ta65 2.46, 9 Cu at 2.47 to 2.58", "Ta65": "Cl67 2.28, Cl70 2.37, Cl69 2.40, Cl68 2.43, Cu60 2.46, Cu57 2.76, Cu56 2.95, Cu61 3.16", "Cl66": "Cu63 2.25, Cu64 2.41, Cu59 2.51"}, "bader_charges_e": {"Cu59": 0.14, "Cu60": -0.26, "Ta65": 1.98, "Cl66": -0.54, "sum over the atoms from the gas": -0.82}, "work_function_eV": 5.07, "dipole_e_Å": -0.05, "other_bonds_since_the_reactants": "Cu56–Ta65, Cu56–Cl69, Cu57–Ta65, Cu57–Cl68, Cu61–Ta65, Cu61–Cl70, Cu63–Cl66 and Cu64–Cl66 formed"}]}, "structures": {"about": "Positions in Å of the reacting groups and the atoms that hold them, with the vacuum along +z. The slab is periodic in its plane, so two bonded atoms may be printed a cell apart. The minima and saddles are r²SCAN+rVV10's.", "the path's start": "Cu55 5.03 1.45 12.19; Cu56 3.75 3.63 12.16; Cu57 5.01 5.82 12.24; Cu59 7.55 1.45 12.19; Cu60 6.29 3.68 11.99; Cu61 7.56 5.82 12.24; Cu63 10.09 1.44 12.11; Cu64 8.82 3.63 12.17; Ta65 6.30 4.24 14.45; Cl66 8.07 2.51 14.39; Cl67 6.29 3.85 16.75; Cl68 4.62 5.91 14.63; Cl69 4.53 2.49 14.38; Cl70 7.97 5.91 14.63", "the saddle": "Cu55 5.02 1.45 12.18; Cu56 3.76 3.63 12.18; Cu57 5.01 5.82 12.20; Cu59 7.52 1.44 12.17; Cu60 6.30 3.66 12.03; Cu61 7.56 5.82 12.24; Cu63 10.07 1.44 12.17; Cu64 8.83 3.66 12.15; Ta65 6.24 4.16 14.46; Cl66 8.65 2.28 14.10; Cl67 6.67 3.16 16.49; Cl68 4.72 5.86 14.77; Cl69 4.30 2.61 14.41; Cl70 8.00 5.72 14.69", "the path's end": "Cu55 5.04 1.44 12.15; Cu56 3.75 3.63 12.25; Cu57 5.00 5.85 12.10; Cu59 7.53 1.46 12.21; Cu60 6.23 3.63 12.10; Cu61 7.55 5.79 12.27; Cu63 10.13 1.41 12.14; Cu64 8.81 3.64 12.19; Ta65 5.65 4.40 14.37; Cl66 9.12 2.11 14.03; Cl67 6.27 2.65 15.70; Cl68 4.66 6.62 14.46; Cl69 3.38 3.68 14.65; Cl70 7.68 5.55 14.79"}, "run_times": ["search for the step's paths with the learned potential PET-MAD and D3(BJ) (70 atoms): 4,066 s on 16 vCPUs (AMD EPYC).", "first guesses at the step's saddles with the learned potential PET-MAD and D3(BJ) (70 atoms): 244 s on 16 vCPUs (Intel Xeon).", "searches for saddles and their ends with a learned potential, and not DFT, 3 runs (70 atoms): 26 to 135 s each on one shared H100.", "turning groups about their bonds, with no energies: 2 s on 4 vCPUs (AMD EPYC).", "relaxations with a learned potential, and not DFT, 2 runs (70 atoms): 33 to 58 s each on one shared H100.", "checks of the proposed structures with the learned potential PET-MAD and D3(BJ), 2 runs (70 atoms): 18 to 63 s each on 8 vCPUs (AMD EPYC, Intel Xeon).", "r²SCAN+rVV10 relaxation in our DFT code, with the learned potential PET-MAD choosing the steps, 8 runs (64 to 70 atoms): 60 to 433 s each on 16 vCPUs (AMD EPYC, Intel Xeon).", "r²SCAN+rVV10 single point in our DFT code, with a search for lower electronic states, 11 runs (64 to 70 atoms): 388 to 2,757 s each on 16 vCPUs (AMD EPYC, AMD EPYC 9755, Intel Xeon, Intel Xeon 6975P-C).", "r²SCAN+rVV10 relaxation of a molecule in our DFT code, with the learned potential PET-MAD choosing the steps (6 atoms): 18 s on 8 vCPUs (AMD EPYC).", "r²SCAN+rVV10 single point of a molecule in our DFT code, with a search for lower electronic states (6 atoms): 31 s on 8 vCPUs (AMD EPYC).", "r²SCAN+rVV10 search for saddles and their ends in our DFT code, with the learned potential PET-MAD choosing the steps (70 atoms): 3,686 s on 16 vCPUs (AMD EPYC).", "search for the lowest product with the learned potential PET-MAD and D3(BJ) (70 atoms): 219 s on 16 vCPUs (Intel Xeon).", "rev-vdW-DF2 single point in our DFT code, with a search for lower electronic states, 2 runs (64 to 70 atoms): 186 to 375 s each on 16 vCPUs (AMD EPYC).", "RPBE single point in our DFT code, with a search for lower electronic states, 2 runs (64 to 70 atoms): 213 to 495 s each on 16 vCPUs (AMD EPYC).", "rev-vdW-DF2 single point of a molecule in our DFT code, with a search for lower electronic states (6 atoms): 35 s on 8 vCPUs (AMD EPYC 9755).", "RPBE single point of a molecule in our DFT code, with a search for lower electronic states (6 atoms): 20 s on 8 vCPUs (AMD EPYC 9755).", "rev-vdW-DF2 single points on 3 structures in our DFT code, with a search for lower electronic states (70 atoms): 1,067 s on 16 vCPUs (AMD EPYC).", "RPBE single points on 3 structures in our DFT code, with a search for lower electronic states (70 atoms): 904 s on 16 vCPUs (AMD EPYC).", "r²SCAN+rVV10 force constants by finite differences in our DFT code, 4 runs (64 to 70 atoms): 257 to 2,694 s each on 16 vCPUs (AMD EPYC, Intel Xeon).", "r²SCAN+rVV10 force constants by finite differences in our DFT code (6 atoms): 255 s on 8 vCPUs (AMD EPYC 9755)."]}